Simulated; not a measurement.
{"formula": "RbBr", "space_group": "Fm-3m", "property": "the optical frequencies, with the atoms that move in each", "method": {"name": "lattice dynamics at Γ, starting from the crystal as relaxed in rev-vdW-DF2", "program": "VASP 6.6.1", "run_in": "rev-vdW-DF2", "as_run": ["VASP calculated the vibrations at Γ from displacements in rev-vdW-DF2, for the relaxed crystal."], "in_general": "The harmonic frequencies at the zone centre of the primitive cell are calculated in the ground state's own method and magnetic order, for a metal or an insulator. They leave out the longitudinal shift, anharmonicity and the rest of the zone, so they can't show that a crystal is stable. Against 15 or more crystals' measurements, r²SCAN's and HSE06's highest frequency was typically 2 or 3% off, more if soft. Our DFT code gives the force constants, or VASP the forces on displaced atoms, from which our own scripts take them. The scripts impose the crystal's symmetry and the acoustic sum rule, and find the modes."}, "notes": ["VASP calculated the vibrations at Γ from displacements in rev-vdW-DF2, for the relaxed crystal."], "values": {"lowest_optical_vibration_at_Γ_in_cm⁻¹": 92, "highest_vibration_at_Γ_without_the_longitudinal_shift_in_cm⁻¹": 92}, "structure": {"cell": {"a": 6.872}, "sites": [["Rb", "4a", 0, 0, 0], ["Br", "4b", 0.5, 0.5, 0.5]], "relaxed_in": "rev-vdW-DF2", "starting_structure": "a measured one from the Crystallography Open Database"}, "notes_on_the_results": {"notes": ["Optical vibrations at Γ in cm⁻¹: 92 (×3). Its kinetic energy is 52% Br and 48% Rb. In a polar crystal these are the transverse frequencies.", "Each element's frequency in cm⁻¹, if one of its atoms moved in every primitive cell, all in step, with the other atoms held, as a root mean square over sites and directions: Rb 64 and Br 66. The root mean square of all the frequencies at Γ, with the three acoustic ones as zero, is 65 cm⁻¹."]}, "run_times": {"this_calculation": ["VASP, rev-vdW-DF2 forces in one displaced cell for Γ phonons, 2 runs (2 atoms, 5×5×5 k-mesh): 34 to 41 s each on 16 vCPUs."]}}